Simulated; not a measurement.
{"formula": "Ta4Nb4Pt", "space_group": "I4/mmm", "property": "optical response and colour of a metal", "method": {"name": "r²SCAN", "program": "dft", "known_error": "In our tests on 21 metals, its reflectance near 633 nm missed the measured one by 4 percentage points in the median, but by 19 to 28 in copper, TiN and AuAl₂, and in an earlier test by 38 in VN."}, "notes": ["The spectrum is that of independent particles, without local fields or spin–orbit coupling. The free electrons' damping isn't calculated, but taken as 0.1 eV. The transitions between bands are smeared by 0.1 eV, and their lifetimes, which would smooth peaks and dips, are left out.", "A reflectance is a flat surface's at normal incidence, and the colour is that of its mirror reflection in daylight. They and ε are means over polarisations. The film is free-standing and has that mean ε, and the sunlight is AM1.5G. The sphere is far smaller than the wavelength, and a value for a range is a mean over photon energy.", "The lowest plasmon is taken as the first energy at which ε₁ rises through zero with an ε₂ under 2, or under 5 if that zero is sharp. The strongest peak of energy loss can lie far higher. Over 8 eV ε₁ often grazes zero, so the plasmon can be many eV wide, and another zero could have counted. Its energy hasn't been tested against measurement."], "structure": {"cell": {"a": 9.709, "c": 3.36}, "sites": [["Ta", "8h", 0.3342, 0.3342, 0], ["Nb", "8i", 0.3313, 0, 0], ["Pt", "2a", 0, 0, 0]], "relaxed_in": "r²SCAN", "starting_structure": "a guess, made by putting other elements into another crystal's structure, and relaxing or resizing it with learned potentials"}, "values": {"unscreened_plasma_energy_of_free_electrons_eV": 5.11, "least_unscreened_plasma_energy_over_polarisations_eV": 4.7, "polarisation_of_plasmon_and_onset": "along c", "lowest_plasmon_eV": 13.71, "interband_onset_eV": null, "reflectance_percent": {"450 nm": 56, "550 nm": 61, "633 nm": 64, "650 nm": 64}, "permittivity_at_633_nm": {"ε1": -8.1, "ε2": 25}, "interband_ε2": {"0.5 eV": 116, "0.75 eV": 64, "1 eV": 45, "1.25 eV": 42, "1.5 eV": 36, "2 eV": 24, "3 eV": 16, "5 eV": 17}, "plasmonic_quality_−ε1/ε2_at_633_nm": 0.32, "colour_CIELAB": {"L*": 82, "a*": 0, "b*": 5, "C*": 5}, "sunlight_absorbed_by_an_opaque_piece_percent": 33, "daylight_through_a_10_nm_film_percent": 19, "width_of_hyperbolic_range_eV": 0.0, "absorption_of_a_small_sphere_in_water_um2_per_um3": {"400 to 700 nm": 13, "700 to 1350 nm": 3.5}, "mean_interband_ε2_from_800_to_2500_nm": 56}, "ground_state": {"method": "r²SCAN", "program": "dft", "energy_above_hull_meV_per_atom": 0, "magnetic_order": "none"}, "notes_on_the_results": {"notes": ["The free electrons' plasma energy is 5.11 eV (4.7 across c and 5.8 along c). The plasmon is given for light polarised along c, where the crystal conducts best. That polarisation's ε₁ first rises through zero at 4.24 eV, but with an ε₂ of 13 that is too damped to count as a plasmon. The lowest zero that is sharp, or has little loss, is the plasmon at 13.71 eV.", "For light polarised along c, the ε₂ of the transitions between bands is already over 1 at 0.3 eV, the lowest energy that is looked at, so no onset is given. A clear window, in which it stays under 1 just above the plasmon, is looked for only where the plasmon lies under 5 eV.", "At 633 nm, depending on the polarisation, it reflects 61% across c and 68% along c, a contrast of 7 points.", "The absorption of a small sphere of it in water has no strong, clear peak between 0.5 and 5 eV, but rises to 32 μm² per μm³ by 5 eV. The sphere's plasmon needs ε₁ near −3.5 and a small ε₂.", "From 3.92 eV to 4.05 eV, ε₁ is negative for one polarisation and positive for another. But to count as hyperbolic it has to be larger in size than ε₂ in both, and no such range is 0.05 eV wide. Within that stretch it comes nearest at 3.96 eV, where ε is 0.11 + 14i across c and −1.9 + 13i along c."]}, "run_times": {"this_property": ["r²SCAN single point with independent-particle optics (9 atoms, 375 k-points, 92 empty bands): 25 min on 4 vCPUs (AMD EPYC)."]}}